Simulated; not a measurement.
{"formula": "Rb2NiCl6", "space_group": "Fm-3m", "property": "band gap", "method": {"name": "HSE06, without phonons or spin–orbit coupling, but for the values that name the coupling", "program": "dft", "known_error": "In our tests on eight compounds of Cr, Fe, Co or Ni without moments, HSE06's gap was always wider than the measured one, by 0.5 to 2.3 eV, about as much as it lay above plain r²SCAN's."}, "notes": ["If this gap lies between the filled and the empty d levels of Ni, HSE06 may overstate it, since in pyrite it sets such levels over 1 eV farther apart than GW does (Zhang and Jiang, 2021, Front. Chem. 9, 747972)."], "structure": {"cell": {"a": 9.663}, "sites": [["Rb", "8c", 0.25, 0.25, 0.25], ["Ni", "4a", 0, 0, 0], ["Cl", "24e", 0.2311, 0, 0]], "relaxed_in": "r²SCAN+U+rVV10 (U = 2.4 eV on Ni)", "starting_structure": "a calculated one from the Alexandria database"}, "values": {"band_gap_eV": 1.65, "gap_type": "indirect, but nearly direct", "valence_top_at": "Γ", "conduction_bottom_at": "X", "least_direct_gap_eV": 1.68, "least_direct_gap_at": "X", "band_gap_with_spin_orbit_eV": 1.63}, "ground_state": {"method": "r²SCAN+U+rVV10", "program": "dft", "energy_above_hull_meV_per_atom": 75, "band_gap_eV": 0.67, "magnetic_order": "none"}, "notes_on_the_results": {"notes": ["The gap with spin–orbit coupling is HSE06's, less the 0.02 eV that the coupling takes from the gap in r²SCAN on this structure."]}, "run_times": {"this_property": ["HSE06 single point (9 atoms, 4×4×4 k-mesh): 12 s on 16 vCPUs (Intel Xeon).", "r²SCAN single point, 2 runs (9 atoms): 7 s (4×4×4 k-mesh) and 7 s (6×6×6 k-mesh) on 4 vCPUs (Intel Xeon).", "r²SCAN single point with band energies, 2 runs (9 atoms, 5×5×5 k-mesh): 7 s (bands at 5 k-points) and 9 s (bands at 29 k-points) on 4 vCPUs (Intel Xeon).", "r²SCAN+SOC single point with band energies (9 atoms, 4×4×4 k-mesh, with a search for the band edges over many further k-points): 6 s on 16 vCPUs (Intel Xeon).", "Together these used 6.8 vCPU-minutes.", "Of these, the runs added for a hybrid functional (methods run: HSE06) used 3.2 vCPU-minutes.", "Of these, the runs added for a study of the band edges with spin–orbit coupling (methods run: r²SCAN, r²SCAN+SOC) used 3.6 vCPU-minutes.", "A calculation may also rest on runs that weren't added for it."]}}